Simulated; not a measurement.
{"formula": "Ca2BiAlO6", "space_group": "P2_1/c", "property": "effective masses", "method": {"name": "r²SCAN without spin–orbit coupling or phonons, as the bare bands' conductivity masses, averaged over each edge's carriers at 300 K", "program": "The DFT code and BoltzTraP2 26.3.1", "known_error": "We have no test on bands as narrow as its holes', whose masses depend strongly on the functional, and whose real carriers often hop as small polarons, while in our tests the electrons' masses of 12 semiconductors were 8% off HSE06's."}, "notes": ["A carrier's mass is the harmonic mean over directions.", "The distance to the next band is the least at one k-point, among the states within 0.1 eV of the edge.", "Spin–orbit coupling on its heavy atoms can change the masses markedly.", "Coordinates of k are in the reciprocal axes of the conventional cell.", "The remaining notes are on the crystal's structure and ground state.", "The gap in r²SCAN is typically 20 to 30% too narrow, by our tests."], "values": {"electron_mass_mₑ": 0.75, "electron_masses_by_direction_mₑ": {"along b": 0.62, "at 8° from the normal to the ab plane": 0.77, "at 8° from a": 0.93}, "electron_density_of_states_mass_mₑ": 0.73, "effective_density_of_conduction_states_at_300_K_per_cm3": 1.6e+19, "conduction_bottom_at": "Γ", "distance_to_the_next_conduction_band_eV": 0.87, "hole_mass_mₑ": 4.1, "hole_masses_by_direction_mₑ": {"at 12° from [10−1]": 3.1, "at 24° from [101]": 4.5, "along b": 5.3}, "hole_density_of_states_mass_mₑ": 6.8, "effective_density_of_valence_states_at_300_K_per_cm3": 4.4e+20, "valence_top_at": "zone-boundary point k = (0.5, 0.5, −0.5)", "distance_to_the_next_valence_band_eV": 0.0}, "structure": {"cell": {"a": 5.437, "b": 5.564, "c": 9.443, "beta": 124.83}, "sites": [["Ca", "4e", 0.2639, 0.0507, 0.751], ["Bi", "2a", 0, 0, 0], ["Al", "2d", 0.5, 0, 0.5], ["O", "4e", 0.1679, 0.0305, 0.2618], ["O", "4e", 0.2614, 0.694, 0.048], ["O", "4e", 0.3599, 0.2152, 0.0502]], "relaxed_in": "r²SCAN", "starting_structure": "a calculated one from the Alexandria database"}, "ground_state": {"method": "r²SCAN", "program": "dft", "energy_above_hull_meV_per_atom": 16, "magnetic_order": "none"}, "notes_on_the_results": {"notes": ["Two bands meet at the valence top."]}, "run_times": {"this_property": ["r²SCAN single point with band energies, 5 runs (20 atoms, 36 k-points): from 12 s (bands at 74 k-points) to 21 s (bands at 320 k-points) on 16 vCPUs (AMD EPYC), summing to 84 s.", "r²SCAN single point with band energies, 2 runs (20 atoms, 36 k-points): 13 s (bands at 1 k-point) and 15 s (bands at 5 k-points) on 4 vCPUs (AMD EPYC).", "BoltzTraP2, band interpolation and Boltzmann transport (20 atoms, 10 bands, 592 irreducible k-points): 44 s on 4 vCPUs (AMD EPYC).", "Together these used 27 vCPU-minutes."]}}